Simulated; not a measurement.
{"formula": "Pd6Pt2Sn", "space_group": "C2/m", "property": "orbital make-up of the electronic states", "method": {"name": "r²SCAN, with Löwdin's projections of the states", "program": "our DFT code", "known_error": "In our tests on 61 crystals, our DFT code and VASP agreed within 0.05 eV on a centre and 1 point on a share nine times in ten, but another choice of orbitals often changes a share by 10 to 60% of itself, and typically moves a centre by 0.1 eV, or by 0.3 for an early metal's d and 0.7 for a metal's p."}, "notes": ["Our DFT code projects the states on free atoms' orbitals, made orthogonal by Löwdin's method, and our own script averages over energy, so counts and shares are approximate.", "A shell's centre is the mean energy of the middle 80% of its filled states, over all its element's atoms, and its marks are the means around their 10% and 90% points. Its count includes its share of the bonds, so a formally empty shell has one too.", "Energies are from the Fermi level, and states are counted down to −12 eV, or −17 for Sn 5s and Sn 5p. A shell may have gaps between its marks, so its centre is a mean and needn't be a level. Weight in a distant band can pull a mark far out, and the centre too.", "Densities of states are of both spins, and are converged to about 5%, except beside narrow peaks and in dips. Those at the Fermi level are averaged over about 0.1 eV, so beside a steep edge they take in its tail.", "The rest of the states lies in shells that aren't named, such as most elements' outer s, or in no orbital, as between the atoms. Most metals' empty p shells aren't projected on, so their neighbours' counts and shares take in part of that weight.", "These states are calculated without spin–orbit coupling, which would split Pt 5d and Sn 5p."], "structure": {"cell": {"a": 11.652, "b": 3.992, "c": 6.278, "beta": 107.89}, "sites": [["Pd", "4i", 0.1116, 0, 0.6679], ["Pd", "4i", 0.2226, 0, 0.334], ["Pd", "4i", 0.3347, 0, 0.9996], ["Pt", "4i", 0.4437, 0, 0.6616], ["Sn", "2a", 0, 0, 0]], "relaxed_in": "r²SCAN", "starting_structure": "a calculated one from the Alexandria database"}, "values": {"filled_shells": {"Pd 4d": {"electrons_per_atom": 9.3, "centre_eV": -2.62, "lower_mark_eV": -4.8, "upper_mark_eV": -0.6}, "Pt 5d": {"electrons_per_atom": 9.0, "centre_eV": -3.02, "lower_mark_eV": -5.1, "upper_mark_eV": -0.6}, "Sn 5s": {"electrons_per_atom": 1.3, "centre_eV": -8.47, "lower_mark_eV": -9.8, "upper_mark_eV": -2.6}, "Sn 5p": {"electrons_per_atom": 2.5, "centre_eV": -4.55, "lower_mark_eV": -6.5, "upper_mark_eV": -1.6}}, "states_at_the_fermi_level_per_eV_per_atom": 0.99, "mean_states_per_eV_per_atom_in_ranges_from_the_fermi_level": {"−1.5 to 0 eV": 1.52, "−0.3 to 0 eV": 1.22, "0 to 0.3 eV": 0.71, "0 to 1.5 eV": 0.4}, "shares_at_the_fermi_level_percent": {"Pd 4d": 62, "Pt 5d": 27, "Sn 5p": 2, "Sn 5s": 1, "the rest": 7}, "states_at_the_fermi_level_per_eV_per_atom_of_its_element": {"Pd 4d": 0.93, "Pt 5d": 1.22, "Sn 5s": 0.1, "Sn 5p": 0.19}}, "ground_state": {"method": "r²SCAN", "program": "our DFT code", "energy_above_hull_meV_per_atom": 17, "magnetic_order": "none"}, "notes_on_the_results": {"notes": ["Within 1.5 eV of the Fermi level the density of states, per eV and atom and averaged over about 0.1 eV, is highest (1.68) at the lower end of that range. Within 1.5 eV of the Fermi level it is lowest (0.30) at +0.75 eV."]}, "run_times": {"this_property": ["Our DFT code, r²SCAN single point with density of states (9 atoms, 600 k-points, 3,564-point k-mesh for the density of states): 68 s on 16 vCPUs (AMD EPYC)."]}}